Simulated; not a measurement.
{"series": "Monolayers with Mo on the site of a cation beside H as an adatom", "what_changes": "the host", "about": "These values are gathered from the members' own records, and the series may have further members that aren't given here. A pair of members is compared in the methods that have both. The methods disagree on it if two put it in opposite orders, each by more than any stated margin, and it's otherwise too close to tell if one is within that margin. Signs are counted likewise. A percentage is null where the mean size is within the margin. Agreement between methods doesn't show that they're right.", "quantities": [{"quantity": "the neutral defect's formation energy, with every element from its own phase, in eV", "methods_and_checks": ["Plane-wave DFT, of single defects or pairs in free-standing monolayers, in cells of 72 to 252 sites at Γ, with no spin–orbit coupling. Each charge's lowest shape and spin was searched for, and charged cells are corrected to a lone defect. HSE06, r²SCAN+rVV10 and rev-vdW-DF2 are relaxed on their own lattices. The screened hybrid, whose exact exchange follows the sheet's screening, is a single point on HSE06's structure. X_Y is X on a site of Y, v a vacancy, ad an adatom and i an interstitial. The levels missed their lab check, by about 15% of the gap against 12 that were measured on substrates, and ordered those no better than chance. HSE06's type of doping was right in 24 of 26 cases. No formation energy was checked against a measurement."], "members": [{"member": "Mo_W–H_ad in WS₂", "HSE06": 1.48, "r²SCAN+rVV10": 1.41, "rev-vdW-DF2": 1.5}, {"member": "Mo_W–H_ad in WSe₂", "note": "At the charge 0 the same atoms were 0.6 eV lower as another defect, in HSE06, which isn't counted.", "HSE06": 1.43, "r²SCAN+rVV10": 1.36, "rev-vdW-DF2": 1.44}], "agreement": {"margin": 0.1, "all methods": {"on_each_member's_sign": {"agree": 2, "disagree": 0}, "on_each_pair's_order": {"agree": 0, "disagree": 0, "too_close_to_tell": 1}}, "r²SCAN+rVV10 against HSE06": {"on_each_member's_sign": {"agree": 2, "disagree": 0}, "on_each_pair's_order": {"agree": 0, "disagree": 0, "too_close_to_tell": 1}, "mean_difference": -0.07, "mean_absolute_difference_as_percent_of_the_mean_size": 4.8, "mean_absolute_difference_in_changes_between_members_as_percent_of_their_mean_size": null}, "rev-vdW-DF2 against HSE06": {"on_each_member's_sign": {"agree": 2, "disagree": 0}, "on_each_pair's_order": {"agree": 0, "disagree": 0, "too_close_to_tell": 1}, "mean_difference": 0.015, "mean_absolute_difference_as_percent_of_the_mean_size": 1.0, "mean_absolute_difference_in_changes_between_members_as_percent_of_their_mean_size": null}}}, {"quantity": "the (+1/0) level, in eV above the middle of each method's own gap", "methods_and_checks": ["Plane-wave DFT, of single defects or pairs in free-standing monolayers, in cells of 72 to 252 sites at Γ, with no spin–orbit coupling. Each charge's lowest shape and spin was searched for, and charged cells are corrected to a lone defect. HSE06, r²SCAN+rVV10 and rev-vdW-DF2 are relaxed on their own lattices. The screened hybrid, whose exact exchange follows the sheet's screening, is a single point on HSE06's structure. X_Y is X on a site of Y, v a vacancy, ad an adatom and i an interstitial. The levels missed their lab check, by about 15% of the gap against 12 that were measured on substrates, and ordered those no better than chance. HSE06's type of doping was right in 24 of 26 cases. No formation energy was checked against a measurement."], "members": [{"member": "Mo_W–H_ad in WS₂", "note": "HSE06's gap is 2.36 eV. At the charge +1 the same atoms were 0.2 eV lower as another defect, in r²SCAN+rVV10's rough search, which isn't counted.", "HSE06": -0.1, "screened hybrid": -0.12, "r²SCAN+rVV10": -0.11, "rev-vdW-DF2": -0.13}, {"member": "Mo_W–H_ad in WSe₂", "note": "HSE06's gap is 2.08 eV. At the charge +1 the same atoms were 0.9 eV lower as another defect, in r²SCAN+rVV10's rough search, which isn't counted. At the charge 0 the same atoms were 0.6 eV lower as another defect, in HSE06, which isn't counted.", "HSE06": -0.28, "screened hybrid": -0.28, "r²SCAN+rVV10": -0.26, "rev-vdW-DF2": -0.23}], "agreement": {"margin": 0.1, "all methods": {"on_each_member's_sign": {"agree": 1, "disagree": 0, "too_close_to_tell": 1}, "on_each_pair's_order": {"agree": 0, "disagree": 0, "too_close_to_tell": 1}}, "screened hybrid against HSE06": {"on_each_member's_sign": {"agree": 1, "disagree": 0, "too_close_to_tell": 1}, "on_each_pair's_order": {"agree": 1, "disagree": 0}, "mean_difference": -0.01, "mean_absolute_difference_as_percent_of_the_mean_size": 5.3, "mean_absolute_difference_in_changes_between_members_as_percent_of_their_mean_size": 11.1}, "r²SCAN+rVV10 against HSE06": {"on_each_member's_sign": {"agree": 1, "disagree": 0, "too_close_to_tell": 1}, "on_each_pair's_order": {"agree": 1, "disagree": 0}, "mean_difference": 0.005, "mean_absolute_difference_as_percent_of_the_mean_size": 7.9, "mean_absolute_difference_in_changes_between_members_as_percent_of_their_mean_size": 16.7}, "rev-vdW-DF2 against HSE06": {"on_each_member's_sign": {"agree": 1, "disagree": 0, "too_close_to_tell": 1}, "on_each_pair's_order": {"agree": 0, "disagree": 0, "too_close_to_tell": 1}, "mean_difference": 0.01, "mean_absolute_difference_as_percent_of_the_mean_size": 21.1, "mean_absolute_difference_in_changes_between_members_as_percent_of_their_mean_size": 44.4}}}, {"quantity": "the (0/-1) level, in eV above the middle of each method's own gap", "methods_and_checks": ["Plane-wave DFT, of single defects or pairs in free-standing monolayers, in cells of 72 to 252 sites at Γ, with no spin–orbit coupling. Each charge's lowest shape and spin was searched for, and charged cells are corrected to a lone defect. HSE06, r²SCAN+rVV10 and rev-vdW-DF2 are relaxed on their own lattices. The screened hybrid, whose exact exchange follows the sheet's screening, is a single point on HSE06's structure. X_Y is X on a site of Y, v a vacancy, ad an adatom and i an interstitial. The levels missed their lab check, by about 15% of the gap against 12 that were measured on substrates, and ordered those no better than chance. HSE06's type of doping was right in 24 of 26 cases. No formation energy was checked against a measurement."], "members": [{"member": "Mo_W–H_ad in WS₂", "note": "HSE06's gap is 2.36 eV.", "HSE06": 0.89, "screened hybrid": 0.91, "r²SCAN+rVV10": 0.87, "rev-vdW-DF2": 0.69}, {"member": "Mo_W–H_ad in WSe₂", "note": "HSE06's gap is 2.08 eV. At the charge 0 the same atoms were 0.6 eV lower as another defect, in HSE06, which isn't counted. At the charge -1 the same atoms were 0.2 eV lower as another defect, in r²SCAN+rVV10's rough search, which isn't counted.", "HSE06": 0.67, "screened hybrid": 0.69, "r²SCAN+rVV10": 0.65, "rev-vdW-DF2": 0.47}], "agreement": {"margin": 0.1, "all methods": {"on_each_member's_sign": {"agree": 2, "disagree": 0}, "on_each_pair's_order": {"agree": 1, "disagree": 0}}, "screened hybrid against HSE06": {"on_each_member's_sign": {"agree": 2, "disagree": 0}, "on_each_pair's_order": {"agree": 1, "disagree": 0}, "mean_difference": 0.02, "mean_absolute_difference_as_percent_of_the_mean_size": 2.6, "mean_absolute_difference_in_changes_between_members_as_percent_of_their_mean_size": 0.0}, "r²SCAN+rVV10 against HSE06": {"on_each_member's_sign": {"agree": 2, "disagree": 0}, "on_each_pair's_order": {"agree": 1, "disagree": 0}, "mean_difference": -0.02, "mean_absolute_difference_as_percent_of_the_mean_size": 2.6, "mean_absolute_difference_in_changes_between_members_as_percent_of_their_mean_size": 0.0}, "rev-vdW-DF2 against HSE06": {"on_each_member's_sign": {"agree": 2, "disagree": 0}, "on_each_pair's_order": {"agree": 1, "disagree": 0}, "mean_difference": -0.2, "mean_absolute_difference_as_percent_of_the_mean_size": 25.6, "mean_absolute_difference_in_changes_between_members_as_percent_of_their_mean_size": 0.0}}}]}